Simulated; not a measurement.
{"step": "Ir(hfac)(CO)2* → Ir(CO)2* + hfac*", "abbreviations": {"hfac": "hexafluoroacetylacetonate, C5HO2F6"}, "face": "Ir(100)", "about": "Part of a network of reactions for the thermal atomic layer deposition of Ir on itself. The slab was cut from the crystal at rev-vdW-DF2's lattice (a = 3.859 Å), and is 7.7 Å thick, with its lowest 60% of atoms held. In rev-vdW-DF2 its surface energy is 22% above that of the lowest face that was tried, (111). In rev-vdW-DF2's tests of this slab with Cl, CO and an adatom, a finer k-mesh than the energies' moved an energy of adsorption by up to 0.009 eV (0.5%), a wider cell (where the site was the same) by 0.02 eV (0.9%), and more held layers by 0.06 eV (3.3%), where the percentages are of those energies' mean size. This face is as it was cut. A real clean Ir(100) takes on a denser, nearly hexagonal top layer, which many adsorbates undo, and which wasn't calculated.", "method": "Plane-wave PAW DFT in our DFT code. rev-vdW-DF2 made the structures and vibrations, from starts that learned potentials proposed, and r²SCAN+rVV10, optB88-vdW and RPBE are single points on those structures. optB88-vdW is close kin to rev-vdW-DF2, so their agreement shows little, and RPBE has no dispersion, so it binds large fragments too weakly. A star marks what is adsorbed. Each fragment is alone in its cell on a clean face, where a film that grows is crowded and rough. Energies are electronic, with no zero-point energy unless they say so. The slab is Ir125, with its lowest 75 atoms held, in a cell of 1.86 nm² by 27.5 Å, with a dipole correction. Its k-mesh is 2×2 shifted for structures and 3×3 shifted for energies, which are extrapolated from a Gaussian smearing of 0.2 eV. Each energy had a search for lower electronic states. rev-vdW-DF2's also tested for a magnet, and the other methods have spin only where it found one. Wavenumbers are with the slab held still, so by the reduced mass the stretch of a bond to one of its atoms is too low, by up to about half where that atom is much the lighter. Reactants and products are each at their lowest found, and apart, from runs that aren't among those timed here. For a metal complex that any cycle doses, a whole silane, H2, O2, O3 and N2O, that is only among the forms in which it lands from the gas. Free molecules and solids were relaxed in rev-vdW-DF2 too, in cells and meshes of their own, and each method has one cutoff for them and the slab. Atoms count as bonded within 1.22 times the sum of their covalent radii plus 0.1 Å, and hollows of different stacking aren't told apart.", "search": "The learned potential PET-MAD began 64 scans, and refined the lowest. Another learned potential climbed from 32 copies of the lowest tops. DFT tried 3 of the lowest paths, and a lower one may exist. Moves between sites and conformers are taken to be faster than the step. One calculator jumped between all these structures, which is the likely cause of any warning on its trajectory's energy.", "known_errors": ["Against 15 barriers of small molecules on Ru, Rh, Ir and NiAl, derived from measurements (three are those of functionals that match molecular beams, one of them RPBE), the mean absolute error was 0.41 eV (46% of the mean size) in rev-vdW-DF2, 0.50 (55%) in r²SCAN+rVV10, 0.35 (39%) in optB88-vdW and 0.16 (18%) in RPBE. On average rev-vdW-DF2 put the 7 from the gas 0.56 eV (77%) too low, the 5 splittings on the surface 0.29 eV (31%) too low and the 3 recombinations 0.28 eV (22%) too high. In rev-vdW-DF2, 29 differences between them of over 0.2 eV (0.87 on average) were 58% off, and 86% had the right sign. So rev-vdW-DF2 missed our pass mark (0.2 eV and 25%, with differences under 50% off and 85% right in sign). RPBE met it. Trends between faces are barely tested. No measured case had a halogen, a precursor or a large ligand, or was on Mo or a silicide.", "In all 26 whole reactions that were checked against tabulated enthalpies (of metal halides, carbonyls and RuO₄), all four methods put the way from the gaseous precursor to the film too far uphill, by a mean 1.6 to 1.9 eV a molecule (47% to 57% of the mean size). Their spread doesn't show this error, and how it's shared among the steps is unknown.", "A random 162 steps were searched again on PET-MAD alone, about three times as hard and from another seed. In rev-vdW-DF2 its top was over 0.1 eV lower (about 14% of a typical barrier) in 24, and that much higher in 11. Only 10 of the lower ones were converged saddles that lead to the products, and those were at most 0.5 eV lower.", "As a test of the program alone, VASP made r²SCAN+rVV10 single points on the same structures for 1099 steps of smaller fragments without spin. Its barriers differed from our DFT code's by a mean 0.004 eV (0.6% of their mean size), and by at most 0.03."], "top_above_the_reactants_eV": {"r²SCAN+rVV10": 1.06, "optB88-vdW": 0.92, "RPBE": 0.83}, "top_above_the_free_molecule_eV": {"r²SCAN+rVV10": -3.18, "optB88-vdW": -2.56, "RPBE": -0.13, "signs": "agree"}, "reaction_energy_eV": {"r²SCAN+rVV10": -0.79, "optB88-vdW": -0.66, "RPBE": -0.83, "signs": "agree"}, "rates": {"about": "By transition-state theory, at kT/h over the highest in free energy of the top and the two sides, with no tunnelling, diffusion or count of equivalent paths. Where two fragments meet, a constant is per site, and is to be multiplied by both coverages. The adsorbate's atoms vibrate harmonically on a rigid slab, with imaginary modes and those under 50 cm⁻¹ raised to that, which understates the entropy of what is loosely bound.", "°C": [200, 300, 400], "forward": {"rev-vdW-DF2_zero_point_change_to_the_top_eV": -0.02, "rev-vdW-DF2_prefactor_over_the_top_at_300_°C_per_s": "9.1e+12", "log10_rate_constant_per_s": {"rev-vdW-DF2": [2.4, 4.3, 5.7], "r²SCAN+rVV10": [1.8, 3.8, 5.2], "optB88-vdW": [3.3, 5.0, 6.3], "RPBE": [4.2, 5.8, 6.9], "range": [2.4, 2.0, 1.7], "range_without_RPBE": [1.5, 1.2, 1.1]}}, "backward": {"rev-vdW-DF2_zero_point_change_to_the_top_eV": 0.0, "rev-vdW-DF2_prefactor_over_the_top_at_300_°C_per_s": "4.1e+12", "log10_rate_constant_per_s": {"rev-vdW-DF2": [-5.7, -2.4, -0.2], "r²SCAN+rVV10": [-7.1, -3.7, -1.2], "optB88-vdW": [-4.2, -1.2, 0.9], "RPBE": [-5.1, -2.0, 0.2], "range": [2.9, 2.5, 2.1], "range_without_RPBE": [2.9, 2.5, 2.1]}}, "from_the_gas": {"about": "Of an ideal gas that is trapped at every collision, and then either leaves or takes this step, on 15 sites a nm².", "collisions_per_site_and_s_at_10_Pa": [3800.0, 3400.0, 3200.0], "log10_chance_per_collision": {"rev-vdW-DF2": [0.0, 0.0, 0.0], "r²SCAN+rVV10": [0.0, 0.0, 0.0], "optB88-vdW": [0.0, 0.0, 0.0], "RPBE": [-4.3, -4.5, -4.6], "range": [4.3, 4.5, 4.6], "range_without_RPBE": [0.0, 0.0, 0.0]}}}, "in_rev-vdW-DF2": {"apart": {"Ir(hfac)(CO)2*": "Ir to 4 Ir; C to 1 Ir (×3); O to 1 Ir", "Ir(CO)2*": "Ir to 4 Ir", "hfac*": "O to 1 Ir (×2); C to 1 Ir (×2); C to 2 Ir"}, "along_the_path": {"before": {"eV_against_the_top_on_the_structures_mesh": -0.51, "parting_Ir1–C8_Å": 2.23, "bonded": "Ir to 4 Ir; C to 1 Ir (×2); O to 1 Ir; O to 2 Ir"}, "top": {"eV_against_the_top_on_the_structures_mesh": 0.0, "parting_Ir1–C8_Å": 3.18, "bonded": "Ir to 4 Ir; C to 1 Ir (×2); O to 1 Ir; O to 2 Ir"}, "after": {"eV_against_the_top_on_the_structures_mesh": -0.05, "parting_Ir1–C8_Å": 4.02, "bonded": "Ir to 4 Ir; C to 1 Ir (×2); O to 1 Ir; O to 2 Ir"}}, "at_the_top": {"bonds_to_the_slab_Å": {"Ir1–Ir(s)": [2.61, 2.63, 2.67, 2.7], "C2–Ir(s)": [2.02], "C4–Ir(s)": [2.02], "O6–Ir(s)": [2.09], "O11–Ir(s)": [2.13, 2.28]}, "own_bonds_Å": {"Ir1–C2": 2.03, "C2–O3": 1.18, "Ir1–C4": 2.04, "C4–O5": 1.18, "O6–C7": 1.26, "C7–C8": 1.42, "C8–C10": 1.4, "C10–O11": 1.29, "C10–C12": 1.54, "C12–F13": 1.35, "C12–F14": 1.35, "C12–F15": 1.36, "C7–C16": 1.55, "C16–F17": 1.35, "C16–F18": 1.34, "C16–F19": 1.36}, "bader_charge_e": -1.05, "bader_charges_e": {"Ir1": 0.19, "C2": 0.77, "O3": -1.06, "C4": 0.77, "O5": -1.05, "O6": -1.08, "C7": 0.84, "C8": -0.03, "C10": 0.74, "O11": -1.09, "C12": 1.78, "F13": -0.62, "F14": -0.63, "F15": -0.61, "C16": 1.78, "F17": -0.62, "F18": -0.62, "F19": -0.61}, "work_function_eV": {"clean": 5.81, "with_it": 5.77}, "d_band_centre_of_the_bonded_atoms_when_clean_eV": -2.03, "largest_move_of_a_slab_atom_Å": 0.2, "wavenumbers_cm-1": "25i 27 32 38 48 60 65 79 84 86 86 92 122 140 151 158 200 207 231 245 252 278 292 304 372 386 410 427 430 443 450 454 482 498 551 578 626 665 698 713 789 818 911 1050 1075 1083 1122 1134 1153 1197 1243 1389 1472 1512 1787 1806 3134", "structure_Å": "Ir1 0.00 0.00 1.84; C2 -1.29 1.54 2.14; O3 -1.65 2.17 3.08; C4 1.51 -1.33 2.15; O5 2.10 -1.70 3.11; O6 -3.94 -1.08 2.14; C7 -3.25 -0.96 3.19; C8 -2.08 -1.62 3.61; H9 -1.76 -1.44 4.64; C10 -1.49 -2.70 2.94; O11 -1.67 -2.92 1.69; C12 -0.71 -3.76 3.73; F13 -0.33 -3.30 4.94; F14 0.39 -4.17 3.07; F15 -1.51 -4.83 3.92; C16 -3.94 -0.02 4.23; F17 -3.09 0.39 5.19; F18 -4.46 1.06 3.62; F19 -4.95 -0.70 4.83; Ir(s) -1.35 -1.36 0.04; Ir(s) -1.47 1.43 0.13; Ir(s) 1.46 -1.50 0.14; Ir(s) 1.37 1.32 0.05; Ir(s) -4.12 -1.42 0.09; Ir(s) -1.36 -4.26 0.06"}}, "notes": ["Whatever has over nine atoms other than H is in a wider cell than the rest. Each energy is taken against its own cell's clean slab."], "doubts": ["Some of these results are doubtful; see the notes after them."], "notes_on_the_results": {"doubts": ["On PET-MAD the molecule broke as it landed in 66 of 112 tries, so it probably also has a faster way to split than this one."]}, "run_times": ["a search for a fragment's poses with the learned potential PET-MAD (144 atoms): 3,826 s on 16 vCPUs (AMD EPYC).", "a search for a step's saddles with the learned potential PET-MAD (144 atoms): 7,906 s on 16 vCPUs (AMD EPYC).", "rev-vdW-DF2 search for a saddle and its ends in our DFT code, with the learned potential PET-MAD choosing the steps, 2 runs (144 atoms): 1,943 to 5,645 s each on 16 vCPUs (AMD EPYC, Intel Xeon).", "rev-vdW-DF2 relaxation of a slab in our DFT code (125 atoms): 186 s on 16 vCPUs (Intel Xeon).", "a run of our DFT code that needed more memory, 2 runs (125 to 144 atoms): 215 to 365 s each on 16 vCPUs (AMD EPYC, Intel Xeon).", "rev-vdW-DF2 single point on a slab in our DFT code, with a search for lower electronic states, 2 runs (125 to 144 atoms): 597 to 1,316 s each on 32 vCPUs (Intel Xeon).", "r²SCAN+rVV10 single point on a slab in our DFT code, with a search for lower electronic states, 2 runs (125 to 144 atoms): 524 to 815 s each on 16 vCPUs (AMD EPYC, Intel Xeon).", "optB88-vdW single point on a slab in our DFT code, with a search for lower electronic states, 2 runs (125 to 144 atoms): 178 to 261 s each on 16 vCPUs (AMD EPYC).", "RPBE single point on a slab in our DFT code, with a search for lower electronic states, 2 runs (125 to 144 atoms): 165 to 620 s each on 16 vCPUs (AMD EPYC, Intel Xeon).", "rev-vdW-DF2 single point on a slab in our DFT code, with a search for lower electronic states (125 atoms): 92 s on 16 vCPUs (AMD EPYC).", "searches for saddles and their ends with a learned potential, and not DFT (144 atoms): 29 s on one shared H100.", "rev-vdW-DF2 force constants of an adsorbate by finite differences in our DFT code, 4 runs (144 atoms): 1,244 to 2,607 s each on 16 vCPUs (AMD EPYC, Intel Xeon)."]}